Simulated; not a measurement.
{"formula": "NaMnF3", "space_group": "Pnma", "property": "the elastic constants, and the bulk, shear and Young's moduli, in a hybrid", "method": {"name": "small strains in a hybrid, starting from the crystal as relaxed in r²SCAN0", "program": "dft", "run_in": "r²SCAN0", "as_run": ["The DFT code strained the relaxed crystal in r²SCAN0. Its stresses aren't corrected for its coarse k-mesh, since r²SCAN may not hold this insulator's state."], "in_general": "The crystal is strained slightly along each independent direction, in the hybrid that relaxed it and its own magnetic order. Each cell's atoms are relaxed on a coarse k-mesh, and r²SCAN's change of stress on a fine one corrects for that, except in a magnetic or correlated insulator, or where a strain nearly closes r²SCAN's gap. The moduli are Hill's means at 0 K. The DFT code relaxes the crystal and each strained cell's atoms, and gives the stresses. Our own scripts combine them and fit the constants."}, "caution": "Some of these results are doubtful; see the notes after them.", "values": {"bulk_modulus_in_GPa": 71, "shear_modulus_in_GPa": 31, "Young's_modulus_in_GPa": 80}, "structure": {"cell": {"a": 5.712, "b": 7.914, "c": 5.468}, "sites": [["Na", "4c", 0.0607, 0.25, 0.5183], ["Mn", "4a", 0, 0, 0], ["F", "4c", 0.4435, 0.25, 0.3764], ["F", "8d", 0.1954, 0.5654, 0.3094]], "relaxed_in": "r²SCAN0", "starting_structure": "a measured one from the Crystallography Open Database"}, "notes_on_the_results": {"notes": ["The DFT code strained the relaxed crystal in r²SCAN0. Its stresses aren't corrected for its coarse k-mesh, since r²SCAN may not hold this insulator's state.", "Elastic constants in GPa (atoms relaxed under strains of about 1%, x along a and y in the plane of a and b): C₁₁ = 134, C₁₂ = 45.7, C₁₃ = 58.3, C₂₂ = 115, C₂₃ = 42.0, C₃₃ = 102, C₄₄ = 22.9, C₅₅ = 35.9, C₆₆ = 29.5.", "A polycrystal, by Hill's mean: bulk modulus 70.6 GPa, shear modulus 30.7 GPa, Young's modulus 80.4 GPa, Poisson's ratio 0.31."]}, "run_times": {"this_calculation": ["r²SCAN0 relaxation in a fixed cell for the elastic constants, 7 runs (20 atoms, 18 k-points, spin-polarised): from 35 s (3 steps) to 2.5 min (4 steps) on 16 vCPUs, summing to 11 min."]}}